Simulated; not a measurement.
{"formula": "YNbSn", "space_group": "P4/nmm", "property": "magnetic moments under pressure", "method": {"name": "r²SCAN, from cells of slightly less and more volume with the shape and atoms relaxed, at 0 K", "program": "dft", "known_error": "In our tests of r²SCAN on three strongly magnetic metals, the net moment's fall with pressure was within 12% of the measured one in two of them, but three times too small in YFe₂, and in 29 crystals whose d ln m/d ln V was 1 or more, another meta-GGA found no magnetic order in half, and typically differed by a factor of two in the rest."}, "notes": ["The values leave out spin–orbit coupling.", "The remaining notes are on the crystal's structure and ground state.", "r²SCAN can give a metal moments that are too large, or that the real one lacks, and can choose the wrong order."], "values": {"log_moment_slope_with_log_volume": -0.73, "hydrostatic_bulk_modulus_GPa": 94.6}, "structure": {"origin_choice": 2, "cell": {"a": 4.192, "c": 8.197}, "sites": [["Y", "2c", 0.25, 0.25, 0.3508], ["Nb", "2a", 0.75, 0.25, 0], ["Sn", "2c", 0.25, 0.25, 0.7514]], "relaxed_in": "r²SCAN", "starting_structure": "a calculated one from the Alexandria database"}, "ground_state": {"method": "r²SCAN", "program": "dft", "energy_above_hull_meV_per_atom": 49, "magnetic_order": "ferromagnetic"}, "notes_on_the_results": {"notes": ["With 2% less and more volume (steps of 0.02 in ln V), and the shape and atoms relaxed, in the same magnetic order, the pressure changes by +1.98 and −1.81 GPa, which is a bulk modulus of 94.6 GPa. Each 1% of volume changes a by 0.35% and c by 0.31%.", "The integral of the spin density's size, which is 0.24 μB per atom, changes by +1.24% when squeezed and by −1.69% when stretched, so d ln m/d ln V is −0.73. The net moment changes by +0.010 and −0.012 μB per formula unit."]}, "run_times": {"this_property": ["r²SCAN relaxation in a fixed cell, 5 runs (6 atoms, 576 k-points, spin-polarised): from 7 s (2 steps) to 31 s (4 steps) on 16 vCPUs, summing to 81 s."]}}